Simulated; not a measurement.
{"formula": "AgGa3Al2", "space_group": "C2/m", "property": "electric field gradients and quadrupole couplings", "method": {"name": "r²SCAN", "program": "dft", "known_error": "In our tests on 74 crystals, 83 quadrupole couplings of various elements lay typically 10% from the measured ones, and within 25% four times in five, though small ones can be far off."}, "notes": ["The gradients are for atoms at rest. Vzz is the tensor's principal value of largest size. A coupling is the size of eQVzz/h, for the isotope's tabulated quadrupole moment Q (Stone, IAEA, INDC(NDS)-0833, 2021). A site's number counts its element's sites in the structure's order."], "caution": "Some of these results are doubtful; see the notes after them.", "structure": {"cell": {"a": 17.564, "b": 2.892, "c": 8.767, "beta": 110}, "sites": [["Ag", "4i", 0.1978, 0, 0.0746], ["Ga", "4i", 0.0414, 0, 0.3998], ["Ga", "4i", 0.1788, 0, 0.6887], ["Ga", "4i", 0.4182, 0, 0.1715], ["Al", "4i", 0.1921, 0, 0.3831], ["Al", "4i", 0.429, 0, 0.8606]], "relaxed_in": "r²SCAN", "starting_structure": "a calculated one from the Alexandria database"}, "values": {"sites": {"Ag": {"Vzz_1e21_V_per_m2": -2.1, "asymmetry": 0.46}, "Ga1": {"Vzz_1e21_V_per_m2": -3.63, "asymmetry": 0.54, "isotope": "69Ga", "quadrupole_coupling_size_MHz": 15.0, "highest_NQR_line_MHz": 7.87}, "Ga2": {"Vzz_1e21_V_per_m2": -0.73, "asymmetry": 0.04, "isotope": "69Ga", "quadrupole_coupling_size_MHz": 3.0, "highest_NQR_line_MHz": 1.5}, "Ga3": {"Vzz_1e21_V_per_m2": 1.22, "asymmetry": 0.95, "isotope": "69Ga", "quadrupole_coupling_size_MHz": 5.05, "highest_NQR_line_MHz": 2.88}, "Al1": {"Vzz_1e21_V_per_m2": 0.83, "asymmetry": 0.2, "Vzz_axis": "at 23° to its shortest bond (to Ga)", "isotope": "27Al", "quadrupole_coupling_size_MHz": 2.93, "highest_NQR_line_MHz": 0.871}, "Al2": {"Vzz_1e21_V_per_m2": -0.77, "asymmetry": 0.46, "Vzz_axis": "towards a neighbouring Al", "isotope": "27Al", "quadrupole_coupling_size_MHz": 2.74, "highest_NQR_line_MHz": 0.792}}}, "ground_state": {"method": "r²SCAN", "program": "dft", "energy_above_hull_meV_per_atom": 108, "magnetic_order": "none"}, "notes_on_the_results": {"notes": ["By Löwdin's projections, Al1's p orbital along the axis of Vzz holds 0.67 electrons, and the two across it 0.69 each on average; Al2's p orbital along the axis of Vzz holds 0.70 electrons, and the two across it 0.67 each on average. These counts move charge from anions to cations, so they compare only between sites with like neighbours, and to about 0.03 electron. In our tests an imbalance of under 0.2 electron followed the gradient poorly.", "At Ag, Ga1, Ga2 and Ga3, a coarser mesh of k-points may change the gradient by up to a quarter, or by 0.04 × 10²¹ V/m² where it is small.", "Where the asymmetry is near 1, Vzz's sign and axis say little."]}, "run_times": {"this_property": ["r²SCAN single point with electric field gradients, 2 runs (12 atoms): 13 s (480 k-points) and 35 s (1,080 k-points) on 16 vCPUs (Intel Xeon).", "r²SCAN single point (12 atoms, 480 k-points): 16 s on 16 vCPUs (AMD EPYC).", "Together these used 17 vCPU-minutes."]}}